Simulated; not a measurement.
{"formula": "OsP2", "space_group": "Pnnm", "property": "the band gap in LAK, TASK, mTASK or HLE17, semilocal stand-ins for a hybrid", "method": {"name": "a meta-GGA made for gaps, starting from the crystal as relaxed in r²SCAN", "program": "VASP 6.6.1", "settings": {"functional": "TASK"}, "run_in": "TASK", "in_general": "Each meta-GGA is self-consistent on the ground state's structure and magnetic order, without spin–orbit coupling. In our tests against measured gaps, mean errors for s–p semiconductors and wide-gap insulators were: TASK +0.1 and −0.5 eV, mTASK +0.4 and +0.5, LAK −0.2 and −2.4, HLE17 −0.3 and −1.7, and r²SCAN −0.6 and −2.5. All were low for oxides with empty d shells, and TASK averaged −0.7 in oxides and fluorides. VASP gives the levels, and our own scripts find the band edges. Any check in GPAW calls Libxc through a wrapper of our own for LAK and HLE17, and makes some of its PAW files afresh."}, "values": {"band_gap_in_TASK_in_eV": 1, "excess_of_the_least_direct_gap_over_the_band_gap_in_TASK_in_eV": 0.3}, "structure": {"cell": {"a": 5.101, "b": 5.909, "c": 2.943}, "sites": [["Os", "2a", 0, 0, 0], ["P", "4g", 0.1633, 0.3729, 0]], "relaxed_in": "r²SCAN", "starting_structure": "a measured one from the Crystallography Open Database"}, "notes_on_the_results": {"notes": ["Band gap in TASK, by VASP, on the structure that r²SCAN gave: 1.00 eV, indirect, from a point near k = (0, 0.37, 0.18) to a point near k = (0, 0, 0.14). The least direct gap is 1.30 eV, at a point near k = (0, 0, 0.04). Here k is in the reciprocal axes of the conventional cell.", "Band gap in r²SCAN itself, by our DFT code in the ground state: 0.90 eV, indirect, from a point near k = (0, 0.37, 0.19) to a point near k = (0, 0, 0.15)."]}, "run_times": {"this_calculation": ["VASP, TASK ground state and band-edge search (6 atoms, 192 k-points): 2.3 min on 16 vCPUs (AMD EPYC)."]}}